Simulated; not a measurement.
{"material": "amorphous SiO₂/largely crystalline HfO₂ with an oxide layer of Li", "family": "dipole layers between amorphous silica and largely crystalline hafnia", "design": {"dopant": "Li", "codopant": null, "share": 50}, "added_cations_1e14_per_cm2": {"Li": 7.26}, "method": "Learned potentials made this structure. NEP89 quenched the two films, and PET-MAD relaxed them, and then, with every mass set to 25 u, melted the middle of the stack at 5000 K, held it at 3200 K for 4.5 ps, cooled it to 1400 K in 9 ps and then to 100 K, and relaxed it. r²SCAN at 500 eV (PAW, Γ point, dipole correction) then relaxed it for up to 12 steps, towards 0.12 eV/Å. Atoms tagged 0 stayed where the potentials put them, and those tagged 2 moved as one body. The undoped stacks' and crystalline oxides' values were calculated beforehand in the DFT code, with the same PAW files. A threshold shift is the vacuum step of a blank, which is the same stack with a layer of HfO₂, less this stack's.", "check_against_measurements": "This method missed its check: for six elements, differences between mean shifts were 0.32 V off, where 0.25 was allowed and predicting no change gives 0.44. That supports a large change's direction, and not its size. The other quantities are unchecked. No measured shift was compared for Li.", "limits": "There is no silicon channel, gate metal or fixed charge, and the layer was put at the interface by hand. The potentials have no explicit long-range electrostatics. PET-MAD's energies favour large dipoles more than r²SCAN's do, so it probably exaggerates differences between layers. The slab's free faces can set its gap. The melt's height is fixed by an assumed volume for each oxide, which the added thickness mostly repeats.", "note": "This is one small glass. Its step scatters from glass to glass by 0.6 to 1.2 V, depending on the layer, so only the mean of many is a prediction. A state's shares are as the DFT code divides it among the atoms, and another division would give other shares.", "zero_of_the_shifts": "The blank only adds HfO₂ to HfO₂, which should shift nothing, yet its vacuum step lies 0.26 ± 0.05 V from that of the stack with no layer, for an unknown cause. So the zero of these shifts is unsure by about that much, and those from the blank were mostly more negative than the measured ones.", "threshold_shift_of_all_cells_V": {"mean": -0.852, "standard_error": 0.079, "cells": 126, "mean_from_the_stack_with_no_layer": -0.586}, "r2SCAN": {"vacuum_step_hafnia_less_silica_eV": 1.181, "slab_gap_eV": 3.099, "highest_filled_state_shares": {"Si": 0.0, "O": 0.95, "Hf": 0.05, "Li": 0.0}, "lowest_empty_state_shares": {"Si": 0.31, "O": 0.65, "Hf": 0.0, "Li": 0.03}, "threshold_shift_V": -2.807, "largest_force_left_eV_per_angstrom": 0.09, "dopants": {"Li": {"effective_coordination_number": 2.84, "oxygen_bond_angstrom": 1.935, "share_of_its_oxygens_on_Si": 0.5, "share_of_its_oxygens_on_Hf": 0.75}}, "Si_O_Si_bridges": 42, "oxygens_on_one_Si": 12, "O_O_bonds": 0}, "structure_from_the_learned_potentials": {"cell_angstrom": [10.5, 10.5, 27.0], "elements": "Si Si O O Si O O Si O Si Si Si O O O O Si Si O O O O Si O O O O O Si O Si O O O O O Si O Si O Si O O O O O O O O O Si O Si Si Si Si O Si O O O O O Si Si O O O O O O Si O O O O O O Hf O O O O O Hf O O Hf O Hf O O Hf O O O Hf Hf O Hf Hf O O Hf O O O O Hf Hf O Hf Hf Hf O O O O Hf O O O O O O O Hf O Hf Hf O O Hf O O O O Hf Hf Hf O Hf O O Li O Li Li Li O O Li Li Li Li O", "tags": "100111101110010111010010101001011010100111000111111010001110000100111010112212212112222221111121121222211212222121211112221111112122212121211122111111111111", "positions_angstrom": [[9.155, 1.924, 12.835], [10.06, 7.42, 6.128], [2.42, 7.739, 7.267], [3.621, 8.05, 9.6], [2.839, 1.762, 11.845], [0.463, 3.286, 9.313], [8.746, 4.104, 10.107], [6.4, 3.985, 6.675], [7.824, 9.548, 9.027], [4.218, 0.712, 14.508], [7.239, 10.189, 12.133], [7.18, 6.887, 5.822], [9.618, 8.591, 7.18], [4.305, 2.172, 11.277], [2.889, 2.609, 8.191], [1.312, 9.277, 9.975], [9.521, 2.715, 9.931], [7.323, 4.602, 9.507], [6.654, 5.325, 5.732], [8.479, 3.422, 12.94], [2.307, 5.9, 5.471], [6.117, 7.909, 5.092], [4.86, 3.69, 11.041], [0.992, 3.598, 6.665], [3.913, 4.375, 9.869], [8.722, 7.001, 5.262], [10.435, 5.202, 11.948], [6.251, 1.048, 8.239], [8.091, 9.01, 7.545], [1.873, 3.01, 12.196], [3.432, 8.661, 8.117], [2.167, 1.039, 10.508], [1.73, 9.628, 16.214], [0.709, 1.144, 8.112], [7.053, 6.128, 9.857], [4.889, 4.062, 7.244], [9.29, 4.841, 13.148], [2.571, 5.163, 7.945], [4.986, 8.916, 5.716], [1.696, 6.954, 11.178], [1.693, 0.2, 9.195], [10.252, 4.584, 14.423], [0.806, 8.001, 5.224], [0.138, 6.085, 6.889], [6.625, 2.439, 6.094], [5.79, 9.518, 12.339], [7.02, 0.61, 10.809], [8.307, 6.114, 13.08], [8.669, 1.674, 9.004], [9.756, 1.9, 11.307], [2.432, 8.324, 10.745], [2.778, 10.134, 8.11], [1.006, 6.341, 12.541], [1.266, 2.675, 8.0], [3.678, 4.028, 8.311], [6.469, 0.862, 6.614], [0.249, 7.425, 13.416], [4.516, 8.747, 13.014], [8.012, 0.787, 13.1], [7.447, 4.266, 7.874], [7.717, 10.283, 6.558], [4.834, 8.659, 7.323], [3.55, 8.438, 5.03], [7.438, 0.651, 9.287], [1.484, 5.181, 6.72], [7.299, 7.582, 7.308], [3.012, 1.093, 13.349], [6.273, 3.578, 10.234], [8.256, 8.901, 12.112], [5.354, 0.035, 5.689], [5.571, 1.486, 14.266], [2.321, 7.546, 5.652], [10.142, 4.429, 17.649], [7.831, 2.854, 16.217], [3.642, 4.467, 21.919], [6.088, 7.961, 21.967], [7.703, 1.077, 18.41], [6.407, 6.209, 20.155], [7.524, 0.961, 20.434], [3.166, 3.747, 15.085], [3.687, 6.206, 19.958], [7.629, 7.906, 18.356], [2.404, 7.953, 18.267], [8.941, 9.709, 19.958], [7.525, 4.46, 20.441], [8.895, 7.962, 21.915], [3.641, 0.962, 21.91], [2.276, 7.958, 20.436], [6.083, 0.957, 21.96], [3.958, 5.488, 14.228], [2.593, 1.099, 18.297], [3.736, 0.89, 16.061], [8.781, 9.688, 17.812], [1.325, 2.331, 15.912], [8.889, 0.963, 21.911], [5.055, 3.151, 17.183], [1.378, 3.43, 14.187], [10.189, 6.209, 21.544], [2.678, 4.524, 18.111], [2.276, 4.46, 20.441], [4.941, 9.707, 21.538], [6.406, 2.711, 20.152], [1.161, 9.71, 20.156], [6.527, 4.417, 16.588], [3.156, 6.432, 15.8], [6.086, 4.456, 21.97], [9.652, 9.654, 14.88], [8.935, 2.714, 19.958], [4.938, 6.208, 21.546], [2.273, 0.961, 20.439], [3.686, 2.717, 19.96], [9.158, 6.145, 17.852], [7.528, 7.959, 20.44], [3.093, 2.765, 17.096], [1.157, 6.209, 20.149], [7.331, 9.74, 16.546], [4.84, 4.438, 12.434], [5.498, 6.073, 17.368], [8.889, 8.156, 13.885], [8.893, 4.467, 21.916], [3.689, 9.707, 19.954], [1.156, 2.71, 20.149], [9.968, 7.953, 17.389], [5.817, 4.891, 14.779], [9.962, 0.835, 17.23], [7.664, 4.354, 18.374], [0.47, 0.474, 15.566], [4.74, 8.604, 17.156], [10.188, 9.709, 21.545], [3.578, 6.325, 17.724], [0.838, 7.957, 21.966], [0.832, 0.961, 21.968], [4.938, 2.71, 21.545], [7.09, 7.929, 14.665], [0.836, 4.457, 21.966], [4.717, 7.18, 13.277], [3.645, 7.96, 21.909], [3.207, 9.787, 17.549], [10.187, 2.71, 21.543], [6.519, 7.862, 16.61], [3.227, 8.966, 11.985], [9.035, 2.75, 17.784], [6.412, 9.708, 20.147], [8.935, 6.211, 19.958], [5.901, 3.232, 13.692], [4.241, 9.574, 14.36], [1.173, 7.904, 16.643], [6.992, 1.043, 15.527], [6.119, 7.371, 8.948], [10.412, 1.75, 13.848], [2.1, 5.428, 13.303], [5.983, 2.084, 18.357], [6.573, 6.34, 13.784], [1.353, 4.25, 10.851], [7.938, 6.941, 11.297], [7.88, 6.091, 16.36]]}, "structure_after_r2SCAN": {"cell_angstrom": [10.5, 10.5, 27.0], "elements": "Si Si O O Si O O Si O Si Si Si O O O O Si Si O O O O Si O O O O O Si O Si O O O O O Si O Si O Si O O O O O O O O O Si O Si Si Si Si O Si O O O O O Si Si O O O O O O Si O O O O O O Hf O O O O O Hf O O Hf O Hf O O Hf O O O Hf Hf O Hf Hf O O Hf O O O O Hf Hf O Hf Hf Hf O O O O Hf O O O O O O O Hf O Hf Hf O O Hf O O O O Hf Hf Hf O Hf O O Li O Li Li Li O O Li Li Li Li O", "tags": "100111101110010111010010101001011010100111000111111010001110000100111010112212212112222221111121121222211212222121211112221111112122212121211122111111111111", "positions_angstrom": [[9.13, 2.079, 12.791], [10.06, 7.42, 6.128], [2.42, 7.739, 7.267], [3.638, 8.075, 9.597], [2.813, 1.873, 11.791], [0.464, 3.316, 9.281], [8.771, 4.168, 10.05], [6.4, 3.985, 6.675], [7.854, 9.586, 9.016], [4.231, 0.902, 14.426], [7.251, 10.332, 12.118], [7.18, 6.887, 5.822], [9.618, 8.591, 7.18], [4.284, 2.231, 11.201], [2.889, 2.609, 8.191], [1.299, 9.31, 9.945], [9.514, 2.764, 9.886], [7.33, 4.648, 9.498], [6.654, 5.325, 5.732], [8.462, 3.579, 12.845], [2.307, 5.9, 5.471], [6.117, 7.909, 5.092], [4.868, 3.741, 11.014], [0.992, 3.598, 6.665], [3.946, 4.436, 9.831], [8.722, 7.001, 5.262], [10.408, 5.347, 11.866], [6.251, 1.048, 8.239], [8.091, 9.01, 7.545], [1.867, 3.147, 12.082], [3.432, 8.661, 8.117], [2.141, 1.092, 10.482], [1.779, 9.896, 16.09], [0.709, 1.144, 8.112], [7.06, 6.179, 9.819], [4.889, 4.062, 7.244], [9.265, 4.999, 13.076], [2.571, 5.163, 7.945], [4.986, 8.916, 5.716], [1.723, 7.022, 11.122], [1.693, 0.226, 9.189], [10.248, 4.751, 14.33], [0.806, 8.001, 5.224], [0.138, 6.085, 6.889], [6.625, 2.439, 6.094], [5.784, 9.669, 12.211], [7.076, 0.741, 10.777], [8.295, 6.278, 13.006], [8.688, 1.728, 8.922], [9.722, 1.965, 11.262], [2.44, 8.4, 10.73], [2.778, 10.134, 8.11], [0.984, 6.466, 12.48], [1.266, 2.675, 8.0], [3.678, 4.028, 8.311], [6.469, 0.862, 6.614], [0.254, 7.59, 13.316], [4.526, 8.92, 12.932], [7.991, 0.951, 13.085], [7.447, 4.266, 7.874], [7.717, 10.283, 6.558], [4.834, 8.659, 7.323], [3.55, 8.438, 5.03], [7.476, 0.698, 9.261], [1.484, 5.181, 6.72], [7.299, 7.582, 7.308], [2.968, 1.258, 13.315], [6.292, 3.62, 10.223], [8.288, 9.069, 12.068], [5.354, 0.035, 5.689], [5.566, 1.679, 14.1], [2.321, 7.546, 5.652], [10.151, 4.736, 17.478], [7.866, 3.152, 16.053], [3.649, 4.782, 21.763], [6.094, 8.276, 21.81], [7.692, 1.385, 18.24], [6.414, 6.524, 19.998], [7.531, 1.277, 20.278], [3.191, 3.947, 14.98], [3.693, 6.521, 19.802], [7.626, 8.21, 18.192], [2.403, 8.24, 18.12], [8.948, 10.024, 19.801], [7.531, 4.776, 20.284], [8.902, 8.277, 21.759], [3.648, 1.277, 21.753], [2.282, 8.274, 20.28], [6.089, 1.272, 21.803], [3.951, 5.689, 14.149], [2.584, 1.396, 18.156], [3.81, 1.122, 15.981], [8.751, 9.996, 17.671], [1.354, 2.551, 15.814], [8.896, 1.279, 21.755], [5.092, 3.444, 17.047], [1.392, 3.61, 14.093], [10.196, 6.524, 21.387], [2.706, 4.826, 17.951], [2.282, 4.776, 20.284], [4.947, 10.022, 21.382], [6.413, 3.027, 19.996], [1.168, 10.025, 20.0], [6.562, 4.708, 16.458], [3.173, 6.684, 15.664], [6.093, 4.772, 21.814], [9.696, 9.857, 14.756], [8.941, 3.03, 19.802], [4.945, 6.523, 21.39], [2.279, 1.276, 20.282], [3.692, 3.032, 19.804], [9.172, 6.452, 17.704], [7.534, 8.274, 20.284], [3.131, 3.049, 16.999], [1.163, 6.524, 19.993], [7.326, 10.028, 16.374], [4.819, 4.53, 12.37], [5.522, 6.36, 17.218], [8.904, 8.331, 13.859], [8.9, 4.782, 21.76], [3.695, 10.022, 19.798], [1.162, 3.025, 19.993], [9.974, 8.255, 17.242], [5.826, 5.143, 14.652], [9.957, 1.107, 17.092], [7.69, 4.669, 18.213], [0.492, 0.703, 15.47], [4.744, 8.868, 17.06], [10.195, 10.024, 21.389], [3.608, 6.634, 17.6], [0.844, 8.272, 21.81], [0.838, 1.276, 21.811], [4.944, 3.025, 21.389], [7.044, 8.207, 14.501], [0.843, 4.772, 21.81], [4.712, 7.346, 13.129], [3.652, 8.275, 21.752], [3.231, 10.072, 17.461], [10.193, 3.025, 21.387], [6.509, 8.153, 16.467], [3.209, 9.131, 11.927], [9.062, 3.056, 17.633], [6.418, 10.023, 19.99], [8.942, 6.527, 19.801], [5.902, 3.451, 13.648], [4.273, 9.763, 14.27], [1.193, 8.201, 16.534], [6.985, 1.312, 15.434], [6.022, 7.394, 9.011], [10.409, 1.952, 13.769], [2.087, 5.558, 13.223], [6.003, 2.384, 18.222], [6.556, 6.58, 13.672], [1.308, 4.39, 10.794], [7.97, 7.082, 11.244], [7.918, 6.406, 16.176]]}, "run_times": ["melt and quench of 2 cells with the learned potential PET-MAD, 64 runs (156 atoms): 1,979 to 5,468 s each on 4 vCPUs (AMD EPYC, Intel Xeon).", "r²SCAN relaxation, 126 runs (156 atoms): 79 to 797 s each on 16 vCPUs (AMD EPYC, Intel Xeon).", "HSE06 single point, 4 runs (156 atoms): 360 to 636 s each on 16 vCPUs (AMD EPYC, Intel Xeon)."]}